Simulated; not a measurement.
{"formula": "Ca3MnP3", "space_group": "Imm2", "property": "magnetic ground state among collinear orders", "method": {"name": "r²SCAN", "program": "dft", "known_error": "On metals of V to Ni other than oxides and halides in our tests, it told rightly whether a magnet has a net moment or is an antiferromagnet in 82 of 96, made strong magnets' net moments 14% too large on average, and gave moments to 13 of 22 that have no magnetic order. Its competing phases and elements may have used any of our builds. Put on one zero, their energies agreed within 0.13 meV per atom in nine of ten, but about one magnetic run in fifty ended in another state."}, "notes": ["The moments are spins alone, and a site's is that within a sphere whose radius is about 0.4 of its atom's shortest bond.", "A label such as Ca2 counts that element's sites, in the structure's order.", "The polarisation is averaged over about 0.1 eV.", "r²SCAN can give a metal moments that are too large, or that the real one lacks, and can choose the wrong order."], "caution": "Some of these results are doubtful; see the notes after them.", "structure": {"cell": {"a": 4.204, "b": 12.749, "c": 6.049}, "sites": [["Ca", "2a", 0, 0, 0], ["Ca", "4d", 0, 0.3049, 0.1362], ["Mn", "2b", 0, 0.5, 0.8473], ["P", "2a", 0, 0, 0.5331], ["P", "4d", 0, 0.3488, 0.6211]], "relaxed_in": "r²SCAN", "starting_structure": "a calculated one from the Open Quantum Materials Database"}, "values": {"magnetic_order": "ferromagnetic", "kind_of_order_is_decided_in_this_method": true, "net_moment_μB_per_formula_unit": 4.0, "magnetisation_T": 0.29, "site_moments_μB": {"Ca2": 0.04, "Mn": 3.49, "P1": -0.09, "P2": -0.03}, "spin_polarisation_at_fermi_level_percent": 100, "whole_band_gap_of_the_insulating_spin_eV": 1.44, "list_of_orders": [{"order": "parallel spins", "energy_meV_per_magnetic_atom": 0}, {"order": "spins opposed in none of the Mn–Mn pairs at 4.20 Å, half at 6.05 Å and 1/3 at 7.36 Å", "energy_meV_per_magnetic_atom": 8.4}, {"order": "spins opposed in none of the Mn–Mn pairs at 4.20 Å, all at 6.05 Å and 2/3 at 7.36 Å", "energy_meV_per_magnetic_atom": 16.9}, {"order": "spins opposed in none of the Mn–Mn pairs at 4.20 Å, none at 6.05 Å and 2/3 at 7.36 Å", "energy_meV_per_magnetic_atom": 41}, {"order": "spins opposed in all of the Mn–Mn pairs at 4.20 Å, all at 6.05 Å and 1/3 at 7.36 Å", "energy_meV_per_magnetic_atom": 131}]}, "ground_state": {"method": "r²SCAN", "program": "dft", "energy_above_hull_meV_per_atom": 89}, "notes_on_the_results": {"notes": ["By their coarse meshes of k-points, the list's energies can be several meV off.", "This is the lowest state found from six collinear starts. The list's distances and energies, per Mn, are from rougher runs with fewer k-points, on the structure relaxed from parallel spins. With the two compared states relaxed and with the full k-points, the best other state of short period (spins opposed in none of the pairs at 4.20 Å, all at 6.05 Å and 2/3 at 7.36 Å) lies 15.7 meV per Mn higher. An order that turns over less often, as with two layers up and two down, or unevenly, as with one spin in four, lies closer to parallel spins, at +8.1 meV per Mn with the full k-points, but isn't counted as the best other state. The list leaves out further states, from +143 up.", "It is a half-metal, with its gap in the minority spin."]}}